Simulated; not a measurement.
{"formula": "CaMg2Cu2Ge2", "space_group": "R-3m", "property": "plasma frequency and Fermi velocity", "method": {"name": "r²SCAN", "program": "The DFT code and BoltzTraP2 26.3.1", "known_error": "In our tests on 28 metals, its plasma frequencies missed the measured ones by 13% in the median and were mostly too high, most of all in the magnets Fe and FeSn, at 1.7 and 2.6 times the measured."}, "notes": ["BoltzTraP2 interpolated the bands from 198 irreducible k-points. The sums over the Fermi surface are at 300 K, without spin–orbit coupling. The plasma frequency is Drude's, unscreened. All electrons are taken to have one mean free path λ, which isn't calculated. Correlations that make electrons heavier are left out."], "structure": {"cell": {"a": 4.25, "c": 24.875}, "sites": [["Ca", "3a", 0, 0, 0], ["Mg", "6c", 0, 0, 0.1336], ["Cu", "6c", 0, 0, 0.4206], ["Ge", "6c", 0, 0, 0.2516]], "relaxed_in": "r²SCAN", "starting_structure": "a calculated one from the Alexandria database"}, "values": {"plasma_frequency_eV": 3.77, "rms_fermi_velocity_1e5_m_per_s": 7.04, "resistivity_times_mean_free_path_1e-16_ohm_m2": 24.7, "lowest_plasma_frequency_eV": 3.04, "highest_plasma_frequency_eV": 4.08, "resistivity_times_mean_free_path_along_best_axis_1e-16_ohm_m2": 21.5, "resistivity_times_mean_free_path_along_worst_axis_1e-16_ohm_m2": 35.4}, "ground_state": {"method": "r²SCAN", "program": "dft", "energy_above_hull_meV_per_atom": 28, "magnetic_order": "none"}, "notes_on_the_results": {"notes": ["The plasma frequency is 4.08 eV in the ab plane and 3.04 along c, with a root mean square of 3.77. On their own k-mesh, these sums have 0.20 states per eV and atom at the Fermi level.", "The resistivity times λ is 21.5 × 10⁻¹⁶ Ω m² in the ab plane and 35.4 along c, with a harmonic mean of 24.7."]}, "run_times": {"this_property": ["r²SCAN single point with band energies, 2 runs (7 atoms, 392 k-points): 16 s (bands at 80 k-points) and 24 s (bands at 198 k-points) on 4 vCPUs (AMD EPYC).", "r²SCAN single point with band energies (7 atoms, 392 k-points, bands at 320 k-points): 11 s on 16 vCPUs (AMD EPYC).", "BoltzTraP2, band interpolation and Boltzmann transport, 2 runs (7 atoms, 5 bands): 9 s (80 irreducible k-points) and 11 s (198 irreducible k-points) on 4 vCPUs (AMD EPYC).", "Together these used 6.9 vCPU-minutes."]}}